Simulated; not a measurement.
{"formula": "RbNbB2O6", "space_group": "Pmn2_1", "property": "shifts of the vibrations at Γ with pressure", "method": {"name": "harmonic modes at Γ, from force constants by perturbation theory in r²SCAN, in cells with 2% less and more volume, with the shape and atoms relaxed", "program": "The DFT code, with our own scripts for the modes and their slopes", "known_error": "In our tests on 14 insulators without moments, half of 62 measured slopes, all under 10 cm⁻¹ per GPa, were met within 0.4, and nine in ten within 1.1."}, "notes": ["A Grüneisen parameter is −d ln ν/d ln V, and a slope is that times the frequency over the bulk modulus, both at zero pressure and 0 K.", "Under 50 cm⁻¹ neither a Grüneisen parameter nor a slope counts as a value, since a small error in the forces can change them much.", "In our tests, two codes' Grüneisen parameters differed by up to 0.15 for lines above 170 cm⁻¹, and mostly by up to 0.4 for those from 90 to 150, and none under 90 was compared. For a line near 90 cm⁻¹ that pressure softens fast, they were −5.9 and −4.4.", "Polar modes are taken at their transverse frequencies.", "Wavevectors q are in the reciprocal axes of the conventional cell.", "The remaining notes are on the crystal's structure and ground state.", "In a wide-gap oxide of Ti, V, Nb, Ta, Mo or W, the gap in r²SCAN is typically 0 to 15% below the measured edge of absorption, by our tests."], "caution": "Some of these results are doubtful; see the notes after them.", "values": {"highest_mode_slope_cm-1_per_GPa": 3.6, "highest_mode_gruneisen_parameter": 0.11, "least_gruneisen_parameter_of_modes_from_50_cm-1": null, "modes": [{"frequency_cm-1": 16, "symmetry": "A2", "allowed_in": "Raman", "gruneisen_parameter": null, "slope_cm-1_per_GPa": null, "kinetic_energy_and_motion": "O 55%, Rb 30%"}, {"frequency_cm-1": 48, "symmetry": "A1", "allowed_in": "Raman and infrared", "gruneisen_parameter": null, "slope_cm-1_per_GPa": null, "kinetic_energy_and_motion": "Rb 95%"}, {"frequency_cm-1": 52, "symmetry": "B2", "allowed_in": "Raman and infrared", "gruneisen_parameter": 3.4, "slope_cm-1_per_GPa": 3.8, "kinetic_energy_and_motion": "Rb 71%, Nb 16%"}, {"frequency_cm-1": 71, "symmetry": "A2", "allowed_in": "Raman", "gruneisen_parameter": 4.0, "slope_cm-1_per_GPa": 6.0, "kinetic_energy_and_motion": "Rb 69%, O 20%"}, {"frequency_cm-1": 72, "symmetry": "B2", "allowed_in": "Raman and infrared", "gruneisen_parameter": 4.3, "slope_cm-1_per_GPa": 6.7, "kinetic_energy_and_motion": "Rb 94%"}, {"frequency_cm-1": 75, "symmetry": "B1", "allowed_in": "Raman and infrared", "gruneisen_parameter": 3.8, "slope_cm-1_per_GPa": 6.0, "kinetic_energy_and_motion": "Rb 70%, O 15%"}, {"frequency_cm-1": 78, "symmetry": "A1", "allowed_in": "Raman and infrared", "gruneisen_parameter": 4.9, "slope_cm-1_per_GPa": 8.1, "kinetic_energy_and_motion": "Rb 69%, O 15%"}, {"frequency_cm-1": 107, "symmetry": "A1", "allowed_in": "Raman and infrared", "gruneisen_parameter": null, "slope_cm-1_per_GPa": null, "kinetic_energy_and_motion": "O 59%, Nb 24%"}, {"frequency_cm-1": 120, "symmetry": "B2", "allowed_in": "Raman and infrared", "gruneisen_parameter": null, "slope_cm-1_per_GPa": null, "kinetic_energy_and_motion": "O 80%"}, {"frequency_cm-1": 121, "symmetry": "A1", "allowed_in": "Raman and infrared", "gruneisen_parameter": 2.9, "slope_cm-1_per_GPa": 7.4, "kinetic_energy_and_motion": "O 49%, Nb 44%"}, {"frequency_cm-1": 156, "symmetry": "A2", "allowed_in": "Raman", "gruneisen_parameter": -0.6, "slope_cm-1_per_GPa": -1.9, "kinetic_energy_and_motion": "O 86%; turns B₂O₅ groups"}, {"frequency_cm-1": 169, "symmetry": "B1", "allowed_in": "Raman and infrared", "gruneisen_parameter": 0.0, "slope_cm-1_per_GPa": -0.1, "kinetic_energy_and_motion": "O 87%; turns B₂O₅ groups"}, {"frequency_cm-1": 170, "symmetry": "B2", "allowed_in": "Raman and infrared", "gruneisen_parameter": null, "slope_cm-1_per_GPa": null, "kinetic_energy_and_motion": "O 65%, Nb 34%"}, {"frequency_cm-1": 179, "symmetry": "A2", "allowed_in": "Raman", "gruneisen_parameter": -1.38, "slope_cm-1_per_GPa": -5.3, "kinetic_energy_and_motion": "O 70%, Nb 28%"}, {"frequency_cm-1": 186, "symmetry": "B1", "allowed_in": "Raman and infrared", "gruneisen_parameter": -0.5, "slope_cm-1_per_GPa": -2.0, "kinetic_energy_and_motion": "O 88%"}, {"frequency_cm-1": 206, "symmetry": "A1", "allowed_in": "Raman and infrared", "gruneisen_parameter": 0.29, "slope_cm-1_per_GPa": 1.2, "kinetic_energy_and_motion": "O 93%"}, {"frequency_cm-1": 206, "symmetry": "B1", "allowed_in": "Raman and infrared", "gruneisen_parameter": null, "slope_cm-1_per_GPa": null, "kinetic_energy_and_motion": "O 96%; bends B₂O₅ groups"}, {"frequency_cm-1": 231, "symmetry": "B2", "allowed_in": "Raman and infrared", "gruneisen_parameter": 0.15, "slope_cm-1_per_GPa": 0.8, "kinetic_energy_and_motion": "O 88%"}, {"frequency_cm-1": 241, "symmetry": "A1", "allowed_in": "Raman and infrared", "gruneisen_parameter": -0.39, "slope_cm-1_per_GPa": -2.0, "kinetic_energy_and_motion": "O 93%"}, {"frequency_cm-1": 247, "symmetry": "A2", "allowed_in": "Raman", "gruneisen_parameter": 2.28, "slope_cm-1_per_GPa": 12.0, "kinetic_energy_and_motion": "O 94%; bends B₂O₅ groups"}, {"frequency_cm-1": 251, "symmetry": "B2", "allowed_in": "Raman and infrared", "gruneisen_parameter": -0.16, "slope_cm-1_per_GPa": -0.8, "kinetic_energy_and_motion": "O 65%, Nb 31%"}, {"frequency_cm-1": 277, "symmetry": "A1", "allowed_in": "Raman and infrared", "gruneisen_parameter": null, "slope_cm-1_per_GPa": null, "kinetic_energy_and_motion": "O 80%, Nb 20%; turns B₂O₅ groups"}, {"frequency_cm-1": 280, "symmetry": "B2", "allowed_in": "Raman and infrared", "gruneisen_parameter": 1.33, "slope_cm-1_per_GPa": 7.9, "kinetic_energy_and_motion": "O 88%"}, {"frequency_cm-1": 283, "symmetry": "B1", "allowed_in": "Raman and infrared", "gruneisen_parameter": -0.65, "slope_cm-1_per_GPa": -3.9, "kinetic_energy_and_motion": "O 63%, Nb 33%"}, {"frequency_cm-1": 296, "symmetry": "A2", "allowed_in": "Raman", "gruneisen_parameter": 0.31, "slope_cm-1_per_GPa": 2.0, "kinetic_energy_and_motion": "O 79%, Nb 18%"}, {"frequency_cm-1": 309, "symmetry": "A1", "allowed_in": "Raman and infrared", "gruneisen_parameter": -0.12, "slope_cm-1_per_GPa": -0.8, "kinetic_energy_and_motion": "O 64%, Nb 31%"}, {"frequency_cm-1": 326, "symmetry": "B1", "allowed_in": "Raman and infrared", "gruneisen_parameter": 0.93, "slope_cm-1_per_GPa": 6.4, "kinetic_energy_and_motion": "O 91%"}, {"frequency_cm-1": 334, "symmetry": "A2", "allowed_in": "Raman", "gruneisen_parameter": 0.15, "slope_cm-1_per_GPa": 1.1, "kinetic_energy_and_motion": "O 69%, Nb 24%"}, {"frequency_cm-1": 345, "symmetry": "A1", "allowed_in": "Raman and infrared", "gruneisen_parameter": 0.37, "slope_cm-1_per_GPa": 2.7, "kinetic_energy_and_motion": "O 83%, Nb 17%; bends B₂O₅ groups"}, {"frequency_cm-1": 359, "symmetry": "B2", "allowed_in": "Raman and infrared", "gruneisen_parameter": 0.48, "slope_cm-1_per_GPa": 3.7, "kinetic_energy_and_motion": "O 62%, Nb 36%"}, {"frequency_cm-1": 392, "symmetry": "B2", "allowed_in": "Raman and infrared", "gruneisen_parameter": 0.34, "slope_cm-1_per_GPa": 2.8, "kinetic_energy_and_motion": "O 77%, Nb 21%"}, {"frequency_cm-1": 528, "symmetry": "A1", "allowed_in": "Raman and infrared", "gruneisen_parameter": 0.27, "slope_cm-1_per_GPa": 3.1, "kinetic_energy_and_motion": "O 88%; bends B₂O₅ groups"}, {"frequency_cm-1": 529, "symmetry": "B1", "allowed_in": "Raman and infrared", "gruneisen_parameter": 0.27, "slope_cm-1_per_GPa": 3.0, "kinetic_energy_and_motion": "O 68%, B 20%; bends B₂O₅ groups"}, {"frequency_cm-1": 550, "symmetry": "A2", "allowed_in": "Raman", "gruneisen_parameter": 0.2, "slope_cm-1_per_GPa": 2.4, "kinetic_energy_and_motion": "O 70%, B 24%; bends B₂O₅ groups"}, {"frequency_cm-1": 578, "symmetry": "B2", "allowed_in": "Raman and infrared", "gruneisen_parameter": 0.24, "slope_cm-1_per_GPa": 2.9, "kinetic_energy_and_motion": "O 85%; bends B₂O₅ groups"}, {"frequency_cm-1": 638, "symmetry": "B1", "allowed_in": "Raman and infrared", "gruneisen_parameter": 0.06, "slope_cm-1_per_GPa": 0.8, "kinetic_energy_and_motion": "O 82%, B 18%; bends B₂O₅ groups"}, {"frequency_cm-1": 650, "symmetry": "A2", "allowed_in": "Raman", "gruneisen_parameter": 0.09, "slope_cm-1_per_GPa": 1.3, "kinetic_energy_and_motion": "O 78%, B 19%; bends B₂O₅ groups"}, {"frequency_cm-1": 671, "symmetry": "B1", "allowed_in": "Raman and infrared", "gruneisen_parameter": null, "slope_cm-1_per_GPa": null, "kinetic_energy_and_motion": "B 84%, O 16%; bends B₂O₅ groups"}, {"frequency_cm-1": 671, "symmetry": "A2", "allowed_in": "Raman", "gruneisen_parameter": null, "slope_cm-1_per_GPa": null, "kinetic_energy_and_motion": "B 83%, O 17%; bends B₂O₅ groups"}, {"frequency_cm-1": 680, "symmetry": "B2", "allowed_in": "Raman and infrared", "gruneisen_parameter": -0.05, "slope_cm-1_per_GPa": -0.7, "kinetic_energy_and_motion": "O 77%, B 17%; stretches Nb–O"}, {"frequency_cm-1": 685, "symmetry": "A1", "allowed_in": "Raman and infrared", "gruneisen_parameter": -0.05, "slope_cm-1_per_GPa": -0.7, "kinetic_energy_and_motion": "O 86%; stretches Nb–O"}, {"frequency_cm-1": 694, "symmetry": "A1", "allowed_in": "Raman and infrared", "gruneisen_parameter": -0.05, "slope_cm-1_per_GPa": -0.8, "kinetic_energy_and_motion": "B 58%, O 40%; bends B₂O₅ groups"}, {"frequency_cm-1": 700, "symmetry": "B2", "allowed_in": "Raman and infrared", "gruneisen_parameter": 0.01, "slope_cm-1_per_GPa": 0.2, "kinetic_energy_and_motion": "O 50%, B 48%; bends B₂O₅ groups"}, {"frequency_cm-1": 726, "symmetry": "A1", "allowed_in": "Raman and infrared", "gruneisen_parameter": 0.14, "slope_cm-1_per_GPa": 2.1, "kinetic_energy_and_motion": "O 79%, B 20%; bends B₂O₅ groups"}, {"frequency_cm-1": 730, "symmetry": "B2", "allowed_in": "Raman and infrared", "gruneisen_parameter": 0.1, "slope_cm-1_per_GPa": 1.6, "kinetic_energy_and_motion": "O 75%, B 24%; bends B₂O₅ groups"}, {"frequency_cm-1": 931, "symmetry": "A1", "allowed_in": "Raman and infrared", "gruneisen_parameter": 0.11, "slope_cm-1_per_GPa": 2.2, "kinetic_energy_and_motion": "O 78%, B 22%; stretches B–O symmetrically"}, {"frequency_cm-1": 935, "symmetry": "B2", "allowed_in": "Raman and infrared", "gruneisen_parameter": 0.12, "slope_cm-1_per_GPa": 2.4, "kinetic_energy_and_motion": "O 80%, B 17%; stretches B–O symmetrically"}, {"frequency_cm-1": 1065, "symmetry": "A2", "allowed_in": "Raman", "gruneisen_parameter": 0.12, "slope_cm-1_per_GPa": 2.7, "kinetic_energy_and_motion": "O 93%; stretches B–O symmetrically"}, {"frequency_cm-1": 1076, "symmetry": "B1", "allowed_in": "Raman and infrared", "gruneisen_parameter": 0.13, "slope_cm-1_per_GPa": 3.1, "kinetic_energy_and_motion": "O 97%; stretches B–O symmetrically"}, {"frequency_cm-1": 1197, "symmetry": "B1", "allowed_in": "Raman and infrared", "gruneisen_parameter": 0.22, "slope_cm-1_per_GPa": 5.7, "kinetic_energy_and_motion": "B 60%, O 40%; stretches B–O antisymmetrically"}, {"frequency_cm-1": 1200, "symmetry": "A2", "allowed_in": "Raman", "gruneisen_parameter": 0.22, "slope_cm-1_per_GPa": 5.7, "kinetic_energy_and_motion": "B 59%, O 40%; stretches B–O antisymmetrically"}, {"frequency_cm-1": 1302, "symmetry": "A2", "allowed_in": "Raman", "gruneisen_parameter": 0.27, "slope_cm-1_per_GPa": 7.5, "kinetic_energy_and_motion": "B 71%, O 29%; stretches B–O antisymmetrically"}, {"frequency_cm-1": 1310, "symmetry": "B1", "allowed_in": "Raman and infrared", "gruneisen_parameter": 0.25, "slope_cm-1_per_GPa": 7.0, "kinetic_energy_and_motion": "B 74%, O 26%; stretches B–O antisymmetrically"}, {"frequency_cm-1": 1323, "symmetry": "A1", "allowed_in": "Raman and infrared", "gruneisen_parameter": 0.23, "slope_cm-1_per_GPa": 6.4, "kinetic_energy_and_motion": "B 77%, O 22%; stretches B–O antisymmetrically"}, {"frequency_cm-1": 1352, "symmetry": "B2", "allowed_in": "Raman and infrared", "gruneisen_parameter": 0.12, "slope_cm-1_per_GPa": 3.5, "kinetic_energy_and_motion": "B 69%, O 31%; stretches B–O symmetrically"}, {"frequency_cm-1": 1363, "symmetry": "A1", "allowed_in": "Raman and infrared", "gruneisen_parameter": 0.11, "slope_cm-1_per_GPa": 3.1, "kinetic_energy_and_motion": "B 65%, O 35%; stretches B–O symmetrically"}, {"frequency_cm-1": 1516, "symmetry": "B2", "allowed_in": "Raman and infrared", "gruneisen_parameter": 0.11, "slope_cm-1_per_GPa": 3.6, "kinetic_energy_and_motion": "B 68%, O 32%; stretches B–O antisymmetrically"}], "bulk_modulus_GPa": 47, "percent_change_of_axes_for_1_percent_of_volume": {"a": 0.2, "b": 0.28, "c": 0.53}}, "structure": {"cell": {"a": 7.482, "b": 3.971, "c": 9.471}, "sites": [["Rb", "2a", 0, 0.0467, 0], ["Nb", "2a", 0, 0.3229, 0.3962], ["B", "4b", 0.1652, 0.5172, 0.6837], ["O", "2a", 0, 0.5483, 0.7515], ["O", "2a", 0, 0.8714, 0.3972], ["O", "4b", 0.1811, 0.3862, 0.5525], ["O", "4b", 0.1906, 0.368, 0.2555]], "relaxed_in": "r²SCAN", "starting_structure": "a calculated one from the Materials Cloud three-dimensional crystals database, as copied in the data set Massive Atomic Diversity"}, "ground_state": {"method": "r²SCAN", "program": "dft", "energy_above_hull_meV_per_atom": 0, "magnetic_order": "none"}, "notes_on_the_results": {"notes": ["The lines at 107, 120, 170, 206, 277, 671 and 671 cm⁻¹ move too unevenly on the two sides to have a single slope. Squeezing and stretching give Grüneisen parameters of 4.79 and 2.81 at 107 cm⁻¹; 3.20 and 0.75 at 120 cm⁻¹; −1.32 and −2.68 at 170 cm⁻¹; 2.47 and 1.16 at 206 cm⁻¹; 0.96 and 0.38 at 277 cm⁻¹; 0.08 and −0.19 at 671 cm⁻¹; 0.07 and −0.19 at 671 cm⁻¹. Any other figure for such a line is the mean of the two sides', and counts as no value.", "The lowest frequency is too near zero to tell whether the crystal would distort, since for such a vibration a real one under 20 cm⁻¹ can't be told from an imaginary one.", "Its harmonic spectrum, by frozen waves, has a mode of 42i cm⁻¹ at q = (0, 1/2, 0), so the crystal may distort at 0 K, and all of this is for the undistorted structure."]}, "run_times": {"this_property": ["r²SCAN relaxation in a fixed cell, 8 runs (20 atoms, 144 k-points): from 20 s (3 steps) to 29 s (6 steps) on 16 vCPUs (AMD EPYC), summing to 3.4 min.", "r²SCAN DFPT Γ-point phonons with their ground state, 3 runs (20 atoms, 36 k-points): 53 to 62 s each on 16 vCPUs (Intel Xeon), summing to 2.9 min.", "Together these used 1.7 vCPU-hours."]}}